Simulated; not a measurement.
{"material": "amorphous SiO₂/largely crystalline HfO₂ with an oxide layer of 75% Be and 25% Sr", "family": "dipole layers between amorphous silica and largely crystalline hafnia", "design": {"dopant": "Be", "codopant": "Sr", "share": 25}, "added_cations_1e14_per_cm2": {"Be": 5.44, "Sr": 1.81}, "method": "Learned potentials made this structure. NEP89 quenched the two films, and PET-MAD relaxed them, and then, with every mass set to 25 u, melted the middle of the stack at 5000 K, held it at 3200 K for 4.5 ps, cooled it to 1400 K in 9 ps and then to 100 K, and relaxed it. r²SCAN at 500 eV (PAW, Γ point, dipole correction) then relaxed it for up to 12 steps, towards 0.12 eV/Å. Atoms tagged 0 stayed where the potentials put them, and those tagged 2 moved as one body. The undoped stacks' and crystalline oxides' values were calculated beforehand in the DFT code, with the same PAW files. A threshold shift is the vacuum step of a blank, which is the same stack with a layer of HfO₂, less this stack's.", "check_against_measurements": "This method missed its check: for six elements, differences between mean shifts were 0.32 V off, where 0.25 was allowed and predicting no change gives 0.44. That supports a large change's direction, and not its size. The other quantities are unchecked. No measured shift was compared for Be. Measured with Sr alone, in other stacks: the most negative of five caps of unknown dose (Kirsch et al., Applied Physics Letters, 2008), whose shifts were 0.25 to 0.6 V in size (Sivasubramani et al., VLSI Symposium 2007).", "limits": "There is no silicon channel, gate metal or fixed charge, and the layer was put at the interface by hand. The potentials have no explicit long-range electrostatics. PET-MAD's energies favour large dipoles more than r²SCAN's do, so it probably exaggerates differences between layers. The slab's free faces can set its gap. The melt's height is fixed by an assumed volume for each oxide, which the added thickness mostly repeats.", "note": "This is one small glass. Its step scatters from glass to glass by 0.6 to 1.2 V, depending on the layer, so only the mean of many is a prediction. A state's shares are as the DFT code divides it among the atoms, and another division would give other shares.", "zero_of_the_shifts": "The blank only adds HfO₂ to HfO₂, which should shift nothing, yet its vacuum step lies 0.26 ± 0.05 V from that of the stack with no layer, for an unknown cause. So the zero of these shifts is unsure by about that much, and those from the blank were mostly more negative than the measured ones.", "threshold_shift_of_all_cells_V": {"mean": -0.321, "standard_error": 0.072, "cells": 128, "mean_from_the_stack_with_no_layer": -0.056}, "r2SCAN": {"vacuum_step_hafnia_less_silica_eV": -1.675, "slab_gap_eV": 4.45, "highest_filled_state_shares": {"O": 0.95, "Si": 0.0, "Hf": 0.05, "Be": 0.0, "Sr": 0.0}, "lowest_empty_state_shares": {"O": 0.39, "Si": 0.0, "Hf": 0.59, "Be": 0.0, "Sr": 0.01}, "threshold_shift_V": 0.648, "largest_force_left_eV_per_angstrom": 0.12, "dopants": {"Be": {"effective_coordination_number": 2.93, "oxygen_bond_angstrom": 1.546, "share_of_its_oxygens_on_Si": 0.62, "share_of_its_oxygens_on_Hf": 0.5}, "Sr": {"effective_coordination_number": 6.23, "oxygen_bond_angstrom": 2.526, "share_of_its_oxygens_on_Si": 0.64, "share_of_its_oxygens_on_Hf": 0.64}}, "Si_O_Si_bridges": 40, "oxygens_on_one_Si": 16, "O_O_bonds": 0}, "structure_from_the_learned_potentials": {"cell_angstrom": [10.5, 10.5, 28.0], "elements": "O Si O Si O O O O O O Si O Si O O O O Si O Si O O O Si O O Si O O O O Si Si Si O O Si O Si O O O O O O O Si Si Si O Si O Si Si O Si O O O O Si O Si Si O O O O O O Si O O Hf O O O O O O O Hf O O Hf O O Hf Hf Hf Hf O O O O O Hf O O O O O Hf O Hf Hf Hf O Hf O Hf Hf O O O Hf O Hf Hf O O O O Hf O O O O O O Hf O O Hf O O Hf O O Hf Hf O O O O O O Be Be O Be Be O Be O Sr Be O O Sr", "tags": "1000110001011011010110111001100111110001110011100010011110000100000001001121121222111222111222112121122121211221121121122122122221122211211222111111111111111111", "positions_angstrom": [[1.598, 3.355, 10.348], [8.499, 0.38, 6.613], [6.005, 5.307, 8.205], [9.253, 5.872, 7.148], [8.803, 10.126, 11.347], [6.798, 3.714, 10.219], [2.183, 1.842, 8.394], [8.112, 10.235, 8.056], [0.698, 2.908, 6.474], [6.379, 9.397, 11.903], [9.8, 2.844, 7.321], [9.054, 5.174, 10.365], [1.066, 1.972, 9.536], [5.594, 0.103, 7.587], [10.227, 6.226, 13.873], [0.148, 1.434, 12.825], [1.512, 9.627, 8.062], [6.154, 8.197, 10.789], [10.091, 1.973, 8.657], [8.816, 6.731, 10.03], [4.225, 3.976, 9.719], [7.318, 10.379, 5.601], [6.779, 0.811, 10.113], [3.054, 4.155, 10.77], [9.89, 7.573, 10.889], [7.854, 5.862, 6.316], [1.434, 7.113, 6.299], [7.497, 6.559, 14.022], [2.726, 8.331, 10.027], [1.994, 0.681, 6.033], [9.397, 4.352, 7.687], [2.503, 0.209, 14.697], [0.241, 2.146, 14.258], [8.923, 6.801, 14.718], [7.316, 3.901, 14.222], [4.813, 7.351, 11.186], [5.011, 2.874, 6.398], [5.503, 6.865, 6.098], [4.252, 7.87, 6.106], [6.121, 8.942, 9.356], [2.47, 0.261, 13.059], [1.164, 0.742, 10.61], [9.069, 6.907, 8.412], [4.816, 9.271, 5.39], [7.344, 7.117, 10.625], [2.611, 5.753, 10.761], [7.336, 0.203, 11.552], [2.5, 8.381, 8.454], [2.096, 2.129, 6.789], [8.59, 2.023, 6.591], [3.192, 7.256, 11.149], [5.71, 4.23, 5.817], [5.738, 3.947, 9.082], [8.038, 2.686, 13.326], [7.248, 1.353, 12.784], [1.084, 0.283, 12.17], [8.754, 3.404, 12.096], [1.685, 7.072, 7.918], [0.053, 6.23, 6.18], [9.991, 10.393, 6.307], [1.025, 9.971, 6.532], [3.382, 3.775, 12.282], [6.66, 10.376, 8.769], [6.28, 5.552, 6.604], [3.852, 8.416, 7.573], [5.303, 1.534, 5.516], [3.381, 3.003, 6.364], [5.571, 2.79, 7.943], [1.128, 8.597, 5.704], [0.7, 3.671, 14.148], [5.718, 0.02, 5.964], [2.946, 6.941, 5.613], [0.785, 2.525, 18.644], [10.004, 6.032, 18.046], [6.33, 9.201, 20.79], [5.78, 2.403, 15.886], [2.645, 3.812, 17.429], [6.327, 3.954, 20.792], [2.334, 6.144, 14.534], [8.08, 3.628, 22.602], [8.079, 8.879, 22.603], [4.578, 5.068, 21.085], [2.846, 8.186, 17.922], [0.913, 10.442, 19.032], [9.766, 1.312, 18.475], [9.828, 9.202, 20.787], [1.086, 1.186, 22.55], [8.078, 10.317, 21.077], [1.581, 4.575, 15.741], [2.62, 1.921, 18.578], [8.189, 3.853, 16.231], [9.832, 1.228, 20.596], [4.58, 1.186, 22.549], [2.826, 3.955, 20.792], [6.468, 4.769, 16.932], [8.003, 0.122, 18.926], [4.58, 10.316, 21.078], [4.67, 2.517, 18.34], [1.077, 3.626, 22.61], [10.128, 8.018, 17.952], [4.973, 5.359, 14.031], [6.329, 6.478, 20.6], [2.828, 7.732, 22.182], [1.228, 6.278, 16.806], [2.828, 2.479, 22.177], [4.61, 3.833, 16.677], [9.829, 2.482, 22.178], [1.834, 9.264, 15.253], [1.023, 9.352, 17.386], [1.074, 8.879, 22.604], [1.079, 5.066, 21.084], [1.111, 7.767, 13.948], [4.827, 10.403, 18.978], [2.831, 1.232, 20.59], [8.065, 2.443, 17.727], [2.773, 6.167, 18.25], [4.574, 3.626, 22.606], [6.3, 6.185, 18.404], [4.385, 9.445, 17.375], [9.832, 3.951, 20.791], [8.072, 1.189, 22.547], [1.103, 5.352, 19.053], [1.085, 6.438, 22.554], [1.077, 10.318, 21.077], [8.149, 5.493, 18.869], [2.833, 6.482, 20.598], [2.827, 9.206, 20.795], [9.828, 6.478, 20.6], [8.081, 6.438, 22.555], [10.118, 4.154, 16.688], [6.37, 1.326, 18.389], [6.327, 1.228, 20.591], [4.58, 8.876, 22.603], [6.33, 7.73, 22.182], [8.699, 6.12, 16.229], [10.047, 0.138, 16.888], [9.829, 7.734, 22.179], [4.576, 5.318, 18.937], [5.875, 7.953, 17.64], [6.327, 2.481, 22.175], [8.081, 5.068, 21.082], [4.579, 6.435, 22.559], [2.749, 0.329, 17.363], [6.072, 0.075, 16.73], [1.38, 1.36, 15.144], [9.089, 2.268, 14.641], [2.464, 7.643, 12.517], [9.749, 8.96, 11.487], [3.952, 4.173, 13.622], [0.455, 9.311, 12.474], [8.121, 4.05, 10.804], [5.329, 0.991, 15.657], [3.987, 5.908, 16.51], [3.849, 6.002, 14.957], [4.056, 0.194, 15.203], [0.296, 4.901, 11.96], [6.526, 5.378, 14.001], [9.565, 8.287, 14.936], [3.381, 3.69, 15.011], [8.133, 9.092, 16.815]]}, "structure_after_r2SCAN": {"cell_angstrom": [10.5, 10.5, 28.0], "elements": "O Si O Si O O O O O O Si O Si O O O O Si O Si O O O Si O O Si O O O O Si Si Si O O Si O Si O O O O O O O Si Si Si O Si O Si Si O Si O O O O Si O Si Si O O O O O O Si O O Hf O O O O O O O Hf O O Hf O O Hf Hf Hf Hf O O O O O Hf O O O O O Hf O Hf Hf Hf O Hf O Hf Hf O O O Hf O Hf Hf O O O O Hf O O O O O O Hf O O Hf O O Hf O O Hf Hf O O O O O O Be Be O Be Be O Be O Sr Be O O Sr", "tags": "1000110001011011010110111001100111110001110011100010011110000100000001001121121222111222111222112121122121211221121121122122122221122211211222111111111111111111", "positions_angstrom": [[1.564, 3.407, 10.271], [8.499, 0.38, 6.613], [6.005, 5.307, 8.205], [9.253, 5.872, 7.148], [8.737, 10.041, 11.301], [6.721, 3.7, 10.278], [2.183, 1.842, 8.394], [8.112, 10.235, 8.056], [0.698, 2.908, 6.474], [6.32, 9.36, 11.889], [9.8, 2.844, 7.321], [8.992, 5.126, 10.304], [1.053, 2.0, 9.509], [5.594, 0.103, 7.587], [10.168, 6.165, 13.832], [-0.021, 1.312, 12.771], [1.512, 9.627, 8.062], [6.136, 8.17, 10.758], [10.091, 1.973, 8.657], [8.784, 6.691, 10.014], [4.187, 4.067, 9.628], [7.318, 10.379, 5.601], [6.748, 0.806, 10.108], [3.035, 4.17, 10.709], [9.862, 7.486, 10.917], [7.854, 5.862, 6.316], [1.434, 7.113, 6.299], [7.43, 6.483, 13.719], [2.718, 8.325, 10.024], [1.994, 0.681, 6.033], [9.397, 4.352, 7.687], [2.395, 0.257, 14.598], [0.101, 2.109, 14.148], [8.8, 6.823, 14.484], [7.167, 3.866, 14.049], [4.812, 7.305, 11.138], [5.011, 2.874, 6.398], [5.503, 6.865, 6.098], [4.252, 7.87, 6.106], [6.126, 8.935, 9.34], [2.394, 0.334, 12.97], [1.137, 0.773, 10.567], [9.069, 6.907, 8.412], [4.816, 9.271, 5.39], [7.322, 7.095, 10.592], [2.586, 5.768, 10.848], [7.288, 0.15, 11.526], [2.5, 8.381, 8.454], [2.096, 2.129, 6.789], [8.59, 2.023, 6.591], [3.194, 7.279, 11.168], [5.71, 4.23, 5.817], [5.738, 3.947, 9.082], [7.949, 2.65, 13.227], [7.18, 1.29, 12.752], [1.017, 0.269, 12.092], [8.726, 3.322, 12.015], [1.685, 7.072, 7.918], [0.053, 6.23, 6.18], [9.991, 10.393, 6.307], [1.025, 9.971, 6.532], [3.384, 3.636, 12.16], [6.66, 10.376, 8.769], [6.28, 5.552, 6.604], [3.852, 8.416, 7.573], [5.303, 1.534, 5.516], [3.381, 3.003, 6.364], [5.571, 2.79, 7.943], [1.128, 8.597, 5.704], [0.59, 3.613, 13.965], [5.718, 0.02, 5.964], [2.946, 6.941, 5.613], [0.582, 2.596, 18.338], [9.812, 6.144, 17.802], [6.138, 9.29, 20.509], [5.682, 2.429, 15.842], [2.451, 3.946, 17.217], [6.135, 4.043, 20.51], [2.228, 6.062, 14.235], [7.888, 3.717, 22.321], [7.888, 8.968, 22.322], [4.386, 5.157, 20.804], [2.685, 8.277, 17.681], [0.732, 10.518, 18.77], [9.578, 1.36, 18.202], [9.636, 9.291, 20.505], [0.894, 1.274, 22.268], [7.886, 10.406, 20.795], [1.404, 4.636, 15.509], [2.424, 2.007, 18.314], [8.008, 3.932, 16.058], [9.64, 1.316, 20.314], [4.388, 1.274, 22.268], [2.634, 4.044, 20.511], [6.289, 4.863, 16.684], [7.815, 0.199, 18.656], [4.388, 10.404, 20.796], [4.461, 2.603, 18.147], [0.885, 3.714, 22.329], [9.937, 8.118, 17.711], [4.869, 5.325, 13.832], [6.137, 6.567, 20.319], [2.636, 7.82, 21.9], [1.06, 6.423, 16.494], [2.636, 2.568, 21.896], [4.438, 3.919, 16.507], [9.637, 2.57, 21.896], [1.731, 9.288, 15.092], [0.85, 9.416, 17.15], [0.882, 8.968, 22.323], [0.887, 5.155, 20.803], [1.039, 7.756, 13.831], [4.652, 10.479, 18.693], [2.639, 1.321, 20.308], [7.916, 2.541, 17.536], [2.593, 6.267, 17.971], [4.382, 3.715, 22.324], [6.122, 6.286, 18.134], [4.223, 9.516, 17.088], [9.64, 4.04, 20.51], [7.88, 1.278, 22.266], [0.919, 5.472, 18.771], [0.893, 6.527, 22.272], [0.885, 10.407, 20.795], [7.967, 5.566, 18.603], [2.641, 6.57, 20.316], [2.635, 9.295, 20.514], [9.636, 6.566, 20.319], [7.888, 6.526, 22.274], [9.93, 4.297, 16.446], [6.186, 1.401, 18.088], [6.135, 1.317, 20.31], [4.388, 8.964, 22.322], [6.138, 7.818, 21.9], [8.484, 6.286, 16.034], [9.875, 0.183, 16.615], [9.637, 7.823, 21.898], [4.4, 5.405, 18.653], [5.7, 8.032, 17.368], [6.135, 2.569, 21.894], [7.889, 5.156, 20.801], [4.387, 6.524, 22.278], [2.569, 0.408, 17.115], [5.976, 0.092, 16.484], [1.263, 1.383, 15.05], [8.97, 2.279, 14.565], [2.552, 7.793, 12.535], [9.706, 8.903, 11.445], [3.881, 4.101, 13.492], [0.454, 9.268, 12.345], [8.089, 4.004, 10.762], [5.248, 1.032, 15.466], [3.822, 5.99, 16.241], [3.734, 6.005, 14.689], [3.965, 0.212, 15.062], [0.25, 4.894, 11.867], [6.414, 5.342, 13.758], [9.41, 8.333, 14.599], [3.259, 3.662, 14.857], [7.97, 9.136, 16.489]]}, "run_times": ["melt and quench of 2 cells with the learned potential PET-MAD, 64 runs (160 atoms): 2,404 to 5,234 s each on 4 vCPUs (AMD EPYC, Intel Xeon).", "r²SCAN relaxation, 128 runs (160 atoms): 104 to 851 s each on 16 vCPUs (AMD EPYC, Intel Xeon).", "HSE06 single point, 4 runs (160 atoms): 372 to 573 s each on 16 vCPUs (AMD EPYC, Intel Xeon)."]}